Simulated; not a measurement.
{"formula": "Ca2PoI2", "space_group": "P-3m1", "property": "orbital make-up of the electronic states", "method": {"name": "r²SCAN+rVV10, with Löwdin's projections of the states", "program": "our DFT code", "known_error": "In our tests on 61 crystals, our DFT code and VASP agreed within 0.05 eV on a centre and 1 point on a share nine times in ten, but another choice of orbitals often changes a share by 10 to 60% of itself, and typically moves a centre by 0.1 eV, or by 0.3 for an early metal's d and 0.7 for a metal's p."}, "notes": ["Our DFT code projects the states on free atoms' orbitals, made orthogonal by Löwdin's method, and our own script averages over energy, so counts and shares are approximate.", "A shell's centre is the mean energy of the middle 80% of its filled states, over all its element's atoms, and its marks are the means around their 10% and 90% points. Its count includes its share of the bonds, so a formally empty shell has one too.", "Energies are from the valence-band top, and states are counted down to −17 eV. A shell may have gaps between its marks, so its centre is a mean and needn't be a level. Weight in a distant band can pull a mark far out, and the centre too.", "The shares of the highest filled and the lowest empty state are means over any states that are degenerate with them. Those within 0.3 eV can differ, since a flatter band nearby can outweigh that state.", "The rest of the states lies in shells that aren't named, such as most elements' outer s, or in no orbital, as between the atoms. Most metals' empty p shells aren't projected on, so their neighbours' counts and shares take in part of that weight.", "The empty d shell of Ca is projected on for the shares, and not for the counts.", "The d shell of Ca is wide enough to take in part of the neighbours' states, so its weight in the filled states can be too high.", "These states are calculated without spin–orbit coupling, which would split I 5p and Po 6p.", "The remaining notes are on the crystal's structure and ground state.", "Nearly all the compounds of Po from which the hull is built are copies of like elements' compounds, so a missing competing phase is likelier than usual.", "Without spin–orbit coupling, the gap in r²SCAN+rVV10 of a compound of Pb, Bi or Po can be far wider than the real one, as it is in PbTe and Bi₂Te₃.", "With spin–orbit coupling a gap in r²SCAN+rVV10 is usually too narrow, so it needn't be nearer the real one than the gap without."], "values": {"filled_shells": {"Po 6p": {"electrons_per_atom": 5.4, "centre_eV": -1.29, "lower_mark_eV": -2.8, "upper_mark_eV": -0.5}, "I 5p": {"electrons_per_atom": 5.7, "centre_eV": -2.22, "lower_mark_eV": -3.0, "upper_mark_eV": -1.4}}, "shares_within_0.3_eV_of_the_valence_band_top_percent": {"Po 6p": 77, "Ca 3d": 12, "I 5p": 9, "the rest": 1}, "shares_within_0.3_eV_of_the_conduction_band_bottom_percent": {"Ca 3d": 86, "I 5p": 4, "Po 6p": 1, "the rest": 10}, "shares_of_the_highest_filled_state_percent": {"Po 6p": 78, "I 5p": 12, "Ca 3d": 10, "the rest": 1}, "shares_of_the_lowest_empty_state_percent": {"Ca 3d": 87, "I 5p": 3, "the rest": 10}}, "structure": {"cell": {"a": 4.535, "c": 10.709}, "sites": [["Ca", "2d", "1/3", "2/3", 0.1782], ["Po", "1a", 0, 0, 0], ["I", "2d", "1/3", "2/3", 0.6604]], "relaxed_in": "r²SCAN+rVV10", "starting_structure": "a guess, made by putting other elements into another crystal's structure, with its cell estimated from like compounds, by learned potentials and a fit to DFT's volumes"}, "ground_state": {"method": "r²SCAN+rVV10", "program": "our DFT code", "energy_above_hull_meV_per_atom": 5, "magnetic_order": "none"}, "notes_on_the_results": {"notes": ["The remaining notes are on the crystal's structure and ground state.", "The crystal's relaxation began in space group C2/m with 5 atoms in the primitive cell, and ended within 0.03 Å of the higher symmetry of space group P-3m1."]}, "run_times": {"this_property": ["Our DFT code, r²SCAN+rVV10 single point with density of states, 2 runs (5 atoms, 147 k-points, 1,176-point k-mesh for the density of states): 33 to 38 s each on 16 vCPUs (Intel Xeon).", "Of these, the runs added for the analysis of the shells (methods run: r²SCAN+rVV10) used 10 vCPU-minutes.", "Of these, the runs added for the analysis of the band edges (methods run: r²SCAN+rVV10) used 8.8 vCPU-minutes.", "A calculation may also rest on runs that weren't added for it."]}}